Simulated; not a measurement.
{"formula": "BaNiIn", "space_group": "P2_1/m", "property": "electric field gradients and quadrupole couplings", "method": {"name": "r²SCAN+rVV10", "program": "our DFT code", "known_error": "In our tests on 74 crystals, 83 quadrupole couplings of various elements lay typically 10% from the measured ones, and within 25% four times in five, though small ones can be far off."}, "notes": ["The gradients are for atoms at rest. Vzz is the tensor's principal value of largest size. A coupling is the size of eQVzz/h, for the isotope's tabulated quadrupole moment Q (Stone, IAEA, INDC(NDS)-0833, 2021).", "Spin–orbit coupling is left out, which can move the gradients at and beside In. In our tests it moved some heavy elements' by next to nothing, and Bi's in Bi₂Se₃ by over half.", "The gradient at Ni is less sure than the known error says. In our repeats of gradients over 0.3 × 10²¹ V/m² that passed our other checks, our DFT code's and VASP's sizes differed by over a quarter at 17 of 48 sites of Ni and 12 of 44 of Ir, against 4% of all others."], "caution": "Some of these results are doubtful; see the notes after them.", "values": {"sites": {"Ba": {"Vzz_1e21_V_per_m2": -2.8, "asymmetry": 0.61, "isotope": "137Ba", "quadrupole_coupling_size_MHz": 16.0, "highest_NQR_line_MHz": 8.48}, "Ni": {"Vzz_1e21_V_per_m2": 4.19, "asymmetry": 0.34, "isotope": "61Ni", "quadrupole_coupling_size_MHz": 16.4, "highest_NQR_line_MHz": 8.35}, "In": {"Vzz_1e21_V_per_m2": -11.2, "asymmetry": 0.03, "Vzz_axis": "towards a neighbouring Ni", "isotope": "115In", "quadrupole_coupling_size_MHz": 209, "highest_NQR_line_MHz": 34.8}}}, "structure": {"cell": {"a": 4.956, "b": 4.337, "c": 7.973, "beta": 99.12}, "sites": [["Ba", "2e", 0.2157, 0.25, 0.3116], ["Ni", "2e", 0.8699, 0.25, 0.9906], ["In", "2e", 0.338, 0.25, 0.8733]], "relaxed_in": "r²SCAN+rVV10", "starting_structure": "a calculated one from the Alexandria database"}, "ground_state": {"method": "r²SCAN+rVV10", "program": "our DFT code", "energy_above_hull_meV_per_atom": 94, "magnetic_order": "none"}, "notes_on_the_results": {"notes": ["By Löwdin's projections, In's p orbital along the axis of Vzz holds 0.85 electrons, and the two across it 0.73 each on average. These counts move charge from anions to cations, so they compare only between sites with like neighbours, and to about 0.03 electron. In our tests an imbalance of under 0.2 electron followed the gradient poorly.", "At Ba and Ni, a coarser mesh of k-points may change the gradient by up to a quarter, or by 0.04 × 10²¹ V/m² where it is small.", "The remaining notes are on the crystal's structure and ground state.", "Another structure of this formula, one from Alexandria in space group C2/m, lies 8 meV per atom below the crystal."]}, "run_times": {"this_property": ["Our DFT code, r²SCAN+rVV10 single point with electric field gradients, 2 runs (6 atoms): 22 s (1,144 k-points) and 32 s (2,288 k-points) on 16 vCPUs.", "Our DFT code, r²SCAN+rVV10 single point (6 atoms, 540 k-points): 16 s on 16 vCPUs (AMD EPYC).", "Together these used 19 vCPU-minutes."]}}